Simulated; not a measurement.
{"formula": "Ca2CdOsO6", "space_group": "R3", "property": "orbital make-up of the electronic states", "method": {"name": "r²SCAN, with Löwdin's projections of the states", "program": "our DFT code", "known_error": "In our tests on 61 crystals, our DFT code and VASP agreed within 0.05 eV on a centre and 1 point on a share nine times in ten, but another choice of orbitals often changes a share by 10 to 60% of itself, and typically moves a centre by 0.1 eV, or by 0.3 for an early metal's d and 0.7 for a metal's p."}, "notes": ["Our DFT code projects the states on free atoms' orbitals, made orthogonal by Löwdin's method, and our own script averages over energy, so counts and shares are approximate.", "A shell's centre is the mean energy of the middle 80% of its filled states, over all its element's atoms, and its marks are the means around their 10% and 90% points. Its count includes its share of the bonds, so a formally empty shell has one too.", "What a shell has below the lowest energy that is counted, as in the 2s bands of N, O and F, is left out, so its count can be short.", "In our tests against measurement (in arXiv:1505.05245 and arXiv:2007.11150), r²SCAN put the d states of Zn and Cd 1.6 to 3.2 eV too high.", "Energies are from the Fermi level, and states are counted down to −12 eV, or −17 for Cd 4d. A shell may have gaps between its marks, so its centre is a mean and needn't be a level. Weight in a distant band can pull a mark far out, and the centre too.", "Densities of states are of both spins, and are converged to about 5%, except beside narrow peaks and in dips. Those at the Fermi level are averaged over about 0.1 eV, so beside a steep edge they take in its tail.", "The rest of the states lies in shells that aren't named, such as most elements' outer s, or in no orbital, as between the atoms. Most metals' empty p shells aren't projected on, so their neighbours' counts and shares take in part of that weight.", "The empty d shell of Ca is projected on for the shares, and not for the counts.", "The d shell of Ca is wide enough to take in part of the neighbours' states, so its weight at the Fermi level can be too high.", "These states are calculated without spin–orbit coupling, which would split Os 5d.", "The remaining notes are on the crystal's structure and ground state.", "Without a U, r²SCAN can turn an insulating oxide or halide with moments into a metal.", "The magnetic orders were compared without spin–orbit coupling, which is strong on Os, and can change which is lowest.", "r²SCAN can give a metal moments that are too large, or that the real one lacks, and can choose the wrong order."], "caution": "The crystal's structure or ground state is in some doubt; see the notes after the results.", "values": {"filled_shells": {"Cd 4d": {"electrons_per_atom": 9.9, "centre_eV": -7.77, "lower_mark_eV": -8.3, "upper_mark_eV": -5.6}, "Os 5d": {"electrons_per_atom": 5.0, "centre_eV": -5.24, "lower_mark_eV": -7.1, "upper_mark_eV": -0.2}, "O 2p": {"electrons_per_atom": 5.1, "centre_eV": -3.52, "lower_mark_eV": -6.5, "upper_mark_eV": -1.8}}, "states_at_the_fermi_level_per_eV_per_atom": 0.32, "mean_states_per_eV_per_atom_in_ranges_from_the_fermi_level": {"−1.5 to 0 eV": 0.13, "−0.3 to 0 eV": 0.6, "0 to 0.3 eV": 0.31, "0 to 1.5 eV": 0.26}, "shares_at_the_fermi_level_percent": {"O 2p": 48, "Os 5d": 45, "Ca 3d": 3, "Cd 4d": 1, "the rest": 4}, "states_at_the_fermi_level_per_eV_per_atom_of_its_element": {"Ca 3d": 0.044, "Cd 4d": 0.022, "Os 5d": 1.42, "O 2p": 0.25}}, "structure": {"cell": {"a": 5.633, "c": 14.202}, "sites": [["Ca", "3a", 0, 0, 0], ["Ca", "3a", 0, 0, 0.4957], ["Cd", "3a", 0, 0, 0.2255], ["Os", "3a", 0, 0, 0.7136], ["O", "9b", 0.0212, 0.4082, 0.45], ["O", "9b", 0.0806, 0.6979, 0.2944]], "relaxed_in": "r²SCAN", "starting_structure": "a calculated one from the Alexandria database"}, "ground_state": {"method": "r²SCAN", "program": "our DFT code", "energy_above_hull_meV_per_atom": 22, "magnetic_order": "ferromagnetic"}, "notes_on_the_results": {"notes": ["Within 1.5 eV of the Fermi level the density of states, per eV and atom and averaged over about 0.1 eV, is highest (0.59) at −0.20 eV. It stays above half of that from −0.33 to +0.28 eV. Unaveraged, it is under 0.002, as in a gap or a very light band, from about −1.50 to −0.45 eV.", "The remaining notes are on the crystal's structure and ground state.", "The Os ions lie on a symmetry axis and, by a rough count from the net moment, may have their d level partly filled. Uniform strains that split it led to no clearly lower state, but no run started from a Jahn–Teller distortion that alternates from ion to ion. So r²SCAN could have missed a gap that needs such a distortion, or an order of the orbitals or charges."]}, "run_times": {"this_property": ["Our DFT code, r²SCAN single point with density of states, 2 runs (10 atoms, 8×8×8 k-mesh, 14×14×14 k-mesh for the density of states, spin-polarised): 1.9 to 2.2 min each on 16 vCPUs (Intel Xeon).", "Of these, the runs added for the analysis of the shells (methods run: r²SCAN) used 31 vCPU-minutes.", "Of these, the runs added for the analysis of the Fermi level (methods run: r²SCAN) used 35 vCPU-minutes.", "A calculation may also rest on runs that weren't added for it."]}}